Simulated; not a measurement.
{"formula": "NaTlNpCl5", "space_group": "C2/c", "property": "relaxed structure and formation energy", "method": {"name": "r²SCAN+rVV10", "program": "dft", "known_error": "On compounds of Pa to Cm in our tests, with or without rVV10, it missed over 50 measured formation enthalpies by 0.07 to 0.08 eV per atom and 147 volumes by 2.2% on average."}, "notes": ["A learned potential took the relaxation's first steps, and DFT finished it. No distortion of lower symmetry was looked for, except any that an order of spins or orbitals brings, so the crystal may be unstable against one.", "The values with spin–orbit coupling rest on a further run, with no atom moved and the spins started along c. All the others leave it out. With Pa to Cm we haven't tested the coupling's effect on the formation energy against measurement, and it can differ much between functionals and between programs.", "The hull is built from a list of measured and predicted phases of these elements, in the same method. Most of those were relaxed by a learned potential and then loosely by DFT, which in a few left the potential's cell as it was.", "In our tests the cohesive energies of Th to Cm missed by up to 1 eV per atom.", "Without spin–orbit coupling, which lowers free atoms of Tl, Pb, Bi and Po, the cohesive energy is too high.", "A label such as Cl1 counts that element's sites, in the structure's order.", "The formation energy is relative to bcc Na, hcp Tl, α-Np and Cl₂ molecules.", "Our list of phases has no other structure of this formula, so none was compared.", "A partly filled 5f shell has several states in r²SCAN, and a calculation can end in one that is up to 0.1 eV per atom above the lowest, with another gap and another ranking of the magnetic orders.", "The moments on neptunium are the spins alone, without the orbital moment, which opposes the spin and is usually as large or larger. The real moments on neptunium, and their order, may be quite different, or they may vanish.", "Neptunium has no stable isotope, so this crystal is radioactive.", "With spin–orbit coupling a gap in r²SCAN+rVV10 is usually too narrow, so it needn't be nearer the real one than the gap without.", "r²SCAN+rVV10 can choose the wrong magnetic order, or give one to a crystal that really has none."], "caution": "Some of these results are doubtful; see the notes after them.", "values": {"formation_energy_eV_per_atom": -2.007, "energy_above_hull_meV_per_atom": 100, "cohesive_energy_eV_per_atom": 3.88, "band_gap_eV": 1.77, "gap_is_direct": true, "least_direct_gap_eV": 1.77, "density_g_per_cm3": 4.3, "volume_Å3_per_atom": 31.0, "magnetic_order": "ferromagnetic", "kind_of_order_is_decided_in_this_method": false, "net_moment_μB_per_formula_unit": 4.0, "formation_energy_with_spin_orbit_eV_per_atom": -1.953, "band_gap_with_spin_orbit_eV": 1.59, "dimensions_of_bonding": 3, "is_polar": false, "nearest_neighbours_Å": {"Na–Cl": 2.62, "Np–Cl": 2.72, "Tl–Cl": 3.11}, "neighbours": {"Na": "4 Cl (2 at 2.62 and 2 at 2.67 Å) [NaCl₄, with angles of 96, 100, 119 and 120°]", "Tl": "7 Cl at 3.11 to 3.58 Å [2 more Cl at 4.07 Å]", "Np": "6 Cl (2 at 2.72, 2 at 2.75 and 2 at 2.76 Å) [NpCl₆ octahedron, angles 81 to 99°]", "Cl1": "2 Np at 2.76 Å (123° apart) and 1 Tl at 3.24 Å", "Cl2": "1 Na at 2.62 Å, 1 Np at 2.72 Å and 1 Tl at 3.11 Å", "Cl3": "1 Na at 2.67 Å, 1 Np at 2.75 Å and 2 Tl at 3.37 and 3.58 Å"}, "shortest_distances_of_other_pairs_Å": {"Na–Tl": 3.82}, "lowest_mixture_of_other_formulas": [{"formula": "NpCl3", "space_group": "P6_3/m", "share_of_atoms": 0.5, "formation_energy_eV_per_atom": -2.533, "structure_is_from": "the Materials Project"}, {"formula": "NaCl", "space_group": "Fm-3m", "share_of_atoms": 0.25, "formation_energy_eV_per_atom": -2.147, "structure_is_from": "the Materials Project"}, {"formula": "TlCl", "space_group": "Pm-3m", "share_of_atoms": 0.25, "formation_energy_eV_per_atom": -1.214, "structure_is_from": "the Materials Project"}], "energy_above_that_mixture_meV_per_atom": 100}, "structure": {"cell": {"a": 8.56, "b": 12.49, "c": 9.682, "beta": 106.62}, "sites": [["Na", "4e", 0, 0.3287, 0.25], ["Tl", "4e", 0, 0.6345, 0.25], ["Np", "4a", 0, 0, 0], ["Cl", "4e", 0, 0.8937, 0.25], ["Cl", "8f", 0.1331, 0.1883, 0.1179], ["Cl", "8f", 0.1858, 0.4374, 0.4756]], "relaxed_in": "r²SCAN+rVV10", "before_relaxation": {"source": "a calculated one from the Alexandria database", "space_group": "C2/c", "cell": {"a": 8.944, "b": 12.998, "c": 10.176, "beta": 111.72}, "sites": [["Na", "4e", 0, 0.3161, 0.25], ["Tl", "4e", 0, 0.645, 0.25], ["Np", "4a", 0, 0, 0], ["Cl", "4e", 0, 0.9147, 0.25], ["Cl", "8f", 0.118, 0.1881, 0.1078], ["Cl", "8f", 0.1864, 0.4485, 0.4452]]}}, "notes_on_the_results": {"notes": ["Through its 4 Cl, Na shares an edge with 1 Tl, and corners with 4 Tl and 4 Np. Through its 7 Cl, Tl shares edges with 1 Na, 2 Tl and 2 Np, and corners with 4 Na and 4 Np. Through its 6 Cl, Np shares edges with 2 Tl, and corners with 4 Na, 4 Tl and 2 Np (Np–Cl–Np 123°).", "The magnetic order is undecided, since the lowest states are too close to rank with confidence.", "The band gap is direct, at Γ. Both edges of the gap belong to the majority spin. The conduction bands are as low at a point near k = (0.27, 0.06, −0.18), to within 0.01 eV. r²SCAN puts the filled 5f levels of neptunium too high and the empty ones too low, so the real gap may be much wider than r²SCAN's, as it was by 1.5 to 2 eV in our tests of three dioxides. Here k is in the reciprocal axes of the conventional cell."]}, "run_times": {"relaxation_and_ground_state": ["The learned potential PET-OMat, first guess at the structure, which DFT may not use (16 atoms): 10 s on 4 vCPUs (AMD EPYC).", "r²SCAN+rVV10 single point, 16 runs (spin-polarised): from 22 s (16 atoms, 24 k-points, light settings) to 4.8 min (32 atoms, 24 k-points, light settings) on 16 vCPUs (Intel Xeon), summing to 19 min.", "r²SCAN+rVV10 relaxation, with its SCF unconverged (16 atoms, 3×3×3 k-mesh, spin-polarised): 3.1 min on 16 vCPUs (Intel Xeon).", "r²SCAN+rVV10 relaxation, 4 runs (spin-polarised): from 2.0 min (16 atoms, 3×3×3 k-mesh, 2 steps) to 28 min (16 atoms, 3×3×3 k-mesh, 15 steps) on 16 vCPUs (Intel Xeon), summing to 40 min.", "r²SCAN+rVV10 single point with band energies, 3 runs (16 atoms, spin-polarised): from 42 s (16 k-points, bands at 14 k-points) to 3.7 min (96 k-points, bands at 57 k-points) on 16 vCPUs (Intel Xeon), summing to 6.9 min.", "r²SCAN+rVV10+SOC single point with band energies, 2 runs (16 atoms, 16 k-points): 12 min (bands at 14 k-points) and 27 min (with a search for the band edges over many further k-points) on 16 vCPUs (Intel Xeon).", "Together these used 29 vCPU-hours."]}}